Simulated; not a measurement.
{"fragment": "MoO(PhEt)", "formula": "MoC8H10O", "abbreviations": {"PhEt": "ethylbenzene, C8H10"}, "face": "Mo(110)", "about": "Part of a network of reactions for the thermal atomic layer deposition of Mo on itself. The slab was cut from the crystal at rev-vdW-DF2's lattice (a = 3.149 Å), and is 6.7 Å thick, with its lowest 50% of atoms held. In rev-vdW-DF2's tests of this slab with Cl, CO and an adatom, a finer k-mesh than the energies' moved an energy of adsorption by up to 0.03 eV (1.5%), a wider cell (where the site was the same) by 0.02 eV (0.8%), and more held layers by 0.02 eV (0.9%), where the percentages are of those energies' mean size. ", "method": "Plane-wave PAW DFT. rev-vdW-DF2 made the structures and vibrations, from starts that learned potentials proposed, and r²SCAN+rVV10, optB88-vdW and RPBE are single points on those structures. optB88-vdW is close kin to rev-vdW-DF2, so their agreement shows little, and RPBE has no dispersion, so it binds large fragments too weakly. A star marks what is adsorbed. Each fragment is alone in its cell on a clean face, where a film that grows is crowded and rough. Energies are electronic, with no zero-point energy unless they say so. The slab is Mo100, with its lowest 50 atoms held, in a cell of 1.75 nm² by 27.5 Å, with a dipole correction. Its k-mesh is 2×2 shifted for structures and 3×3 for energies, which are extrapolated from a Gaussian smearing of 0.2 eV. Each energy had a search for lower electronic states. rev-vdW-DF2's also tested for a magnet, and the other methods have spin only where it found one. Free molecules and solids were relaxed in rev-vdW-DF2 too, in cells and meshes of their own, and each method has one cutoff for them and the slab. Atoms count as bonded within 1.22 times the sum of their covalent radii plus 0.1 Å, and hollows of different stacking aren't told apart. Wavenumbers are with the slab held still, so by the reduced mass the stretch of a bond to one of its atoms is too low, by up to about half where that atom is much the lighter.", "search": "The learned potential PET-MAD relaxed 112 starts, which were made by docking it at random sites. It then tried 96 changes to the lowest. Another learned potential relaxed 144 more starts. DFT relaxed 5 of the proposed structures. Its state came from none of those searches' starts, but from a second search or a saddle's descent.", "known_errors": ["Against 9 binding energies of H, O and small molecules on Ru, Rh and Ir, derived from measurements, the mean absolute error was 0.33 eV (29% of the mean size) in rev-vdW-DF2, 0.49 (43%) in r²SCAN+rVV10, 0.33 (29%) in optB88-vdW and 0.29 (25%) in RPBE. In rev-vdW-DF2, all of them were too strong. RPBE's error is mostly that of NH₃ and two alkanes, which it binds too weakly or not at all. In rev-vdW-DF2, 7 differences between them of over 0.2 eV (0.61 on average) were 25% off, and 100% had the right sign. So rev-vdW-DF2 missed our pass mark (0.2 eV and 25%, with differences under 50% off and 85% right in sign). Trends between faces are barely tested. No measured case had a halogen, a precursor or a large ligand, or was on Mo or a compound.", "In all 26 whole reactions that were checked against tabulated enthalpies (of metal halides, carbonyls and RuO₄), all four methods put the way from the gaseous precursor to the film too far uphill, by a mean 1.6 to 1.9 eV a molecule (47% to 57% of the mean size). Their spread doesn't show this error, and how it's shared among the steps is unknown.", "A random 75 early fragments were searched again, about three times as hard and from another seed. In rev-vdW-DF2 that found a state over 0.1 eV lower (3% of a mean formation energy) in 6 of them, by at most 0.8 eV. The larger ones among them had had about 50 to 65 starts on PET-MAD, where later ones have 112."], "first_starts_that_became_something_else_on_PET-MAD": {"Mo(cyclo[C(CH2CH3)CHCHCHCHCHO])*": 1}, "formation_energy_eV": {"reaction": "Mo(solid) + 8 CH4(g) + H2O(g) → MoO(PhEt)* + 12 H2(g)", "rev-vdW-DF2": 4.28, "r²SCAN+rVV10": 5.04, "optB88-vdW": 4.28, "RPBE": 7.64, "range": "3.36 eV, 63% of their mean size (0.76 eV without RPBE)", "signs": "agree"}, "in_rev-vdW-DF2": {"bonded": "Mo to 4 Mo; C to 1 Mo (×3); C to 3 Mo; C to 2 Mo (×2); O to 3 Mo", "bonds_to_the_slab_Å": {"Mo1–Mo(s)": [2.43, 2.46, 2.78, 2.99], "C9–Mo(s)": [2.18], "C10–Mo(s)": [2.48, 2.55, 2.69], "C12–Mo(s)": [2.23], "C14–Mo(s)": [2.55, 2.59], "C16–Mo(s)": [2.16], "C18–Mo(s)": [2.44, 2.6], "O20–Mo(s)": [2.1, 2.13, 2.25]}, "own_bonds_Å": {"C2–C6": 1.53, "C6–C9": 1.51, "C9–C10": 1.47, "C10–C12": 1.46, "C12–C14": 1.43, "Mo1–C16": 2.4, "C14–C16": 1.47, "Mo1–H17": 2.03, "C16–H17": 1.16, "C9–C18": 1.45, "C16–C18": 1.48, "Mo1–O20": 2.08}, "bader_charge_e": -1.88, "bader_charges_e": {"Mo1": 0.42, "C2": 0.03, "C6": 0.07, "C9": -0.15, "C10": -0.26, "C12": -0.18, "C14": -0.17, "C16": -0.3, "C18": -0.22, "O20": -1.12}, "work_function_eV": {"clean": 4.84, "with_it": 4.13}, "d_band_centre_of_the_bonded_atoms_when_clean_eV": -0.2, "largest_move_of_a_slab_atom_Å": 0.16, "wavenumbers_cm-1": "54 65 115 123 135 156 198 209 216 220 241 287 308 316 359 367 456 475 501 544 565 634 682 711 768 829 840 850 862 907 928 954 986 1028 1031 1076 1114 1143 1190 1229 1234 1280 1300 1320 1345 1353 1376 1400 1441 1445 2340 2810 2832 2921 2927 2937 3004 3010 3035 3068", "poses_and_their_eV_above_it_on_the_structures_mesh": [["Mo to 4 Mo; C to 1 Mo (×3); C to 3 Mo; C to 2 Mo (×2); O to 3 Mo", 0.0], ["Mo to 4 Mo; C to 1 Mo (×3); C to 3 Mo; C to 2 Mo; O to 3 Mo", 0.25], ["Mo to 4 Mo; C to 1 Mo (×3); C to 2 Mo; C to 3 Mo; O to 3 Mo", 0.27], ["Mo to 4 Mo; C to 1 Mo (×3); C to 3 Mo; C to 2 Mo; O to 3 Mo", 0.28]], "structure_Å": "Mo1 0.00 0.00 1.88; C2 -2.97 4.88 4.57; H3 -2.20 4.20 4.96; H4 -3.96 4.43 4.76; H5 -2.92 5.82 5.15; C6 -2.77 5.15 3.08; H7 -1.79 5.64 2.91; H8 -3.54 5.86 2.72; C9 -2.84 3.88 2.25; C10 -4.13 3.23 2.02; H11 -5.01 3.87 2.29; C12 -4.31 1.81 2.30; H13 -5.22 1.46 2.79; C14 -3.14 0.98 2.29; H15 -3.24 -0.04 2.66; C16 -1.78 1.55 2.31; H17 -1.08 1.16 3.15; C18 -1.68 3.02 2.14; H19 -0.72 3.45 2.47; O20 0.52 -1.96 1.42; Mo(s) -0.88 -1.24 -0.02; Mo(s) -1.72 1.34 0.16; Mo(s) 2.02 -1.29 0.10; Mo(s) 1.03 1.29 0.06; Mo(s) -2.63 3.93 0.08; Mo(s) -5.39 3.97 0.01; Mo(s) -4.42 1.36 0.12; Mo(s) 0.17 -3.76 0.10"}, "notes_on_the_results": {"doubts": ["It has a ring that lies on the slab, and holds its Mo by only one carbon, so it's well on the way to splitting."]}, "run_times": ["a search for a fragment's poses with the learned potential PET-MAD (120 atoms): 990 s on 16 vCPUs (AMD EPYC).", "relaxations with a learned potential, and not DFT (120 atoms): 27 s on one shared H100.", "rev-vdW-DF2 relaxation of a slab, 6 runs (100 to 120 atoms): 112 to 1,266 s each on 16 vCPUs (AMD EPYC).", "rev-vdW-DF2 single point on a slab, with a search for lower electronic states, 2 runs (100 atoms): 46 to 698 s each on 16 vCPUs (AMD EPYC).", "r²SCAN+rVV10 single point on a slab, with a search for lower electronic states, 2 runs (100 to 120 atoms): 342 to 1,003 s each on 16 vCPUs (AMD EPYC, Intel Xeon).", "optB88-vdW single point on a slab, with a search for lower electronic states, 2 runs (100 to 120 atoms): 82 to 208 s each on 16 vCPUs (AMD EPYC).", "RPBE single point on a slab, with a search for lower electronic states, 2 runs (100 to 120 atoms): 78 to 164 s each on 16 vCPUs (AMD EPYC, Intel Xeon).", "a run of the DFT code that needed more memory (120 atoms): 360 s on 16 vCPUs (AMD EPYC).", "rev-vdW-DF2 single point on a slab, with a search for lower electronic states (120 atoms): 1,124 s on 32 vCPUs (Intel Xeon).", "rev-vdW-DF2 force constants of an adsorbate by finite differences in the DFT code, 4 runs (120 atoms): 1,221 to 1,956 s each on 16 vCPUs (AMD EPYC)."]}